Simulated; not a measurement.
{"formula": "NbPt3", "space_group": "P2_1/m", "property": "orbital make-up of the electronic states", "method": {"name": "r²SCAN, with Löwdin's projections of the states", "program": "our DFT code", "known_error": "In our tests on 61 crystals, our DFT code and VASP agreed within 0.05 eV on a centre and 1 point on a share nine times in ten, but another choice of orbitals often changes a share by 10 to 60% of itself, and typically moves a centre by 0.1 eV, or by 0.3 for an early metal's d and 0.7 for a metal's p."}, "notes": ["Our DFT code projects the states on free atoms' orbitals, made orthogonal by Löwdin's method, and our own script averages over energy, so counts and shares are approximate.", "A shell's centre is the mean energy of the middle 80% of its filled states, over all its element's atoms, and its marks are the means around their 10% and 90% points. Its count includes its share of the bonds, so a formally empty shell has one too.", "Energies are from the Fermi level, and states are counted down to −12 eV, or −17 for Nb 4d. A shell may have gaps between its marks, so its centre is a mean and needn't be a level. Weight in a distant band can pull a mark far out, and the centre too.", "Densities of states are of both spins, and are converged to about 5%, except beside narrow peaks and in dips. Those at the Fermi level are averaged over about 0.1 eV, so beside a steep edge they take in its tail.", "The rest of the states lies in shells that aren't named, such as most elements' outer s, or in no orbital, as between the atoms. Most metals' empty p shells aren't projected on, so their neighbours' counts and shares take in part of that weight.", "These states are calculated without spin–orbit coupling, which would split Pt 5d."], "values": {"filled_shells": {"Nb 4d": {"electrons_per_atom": 4.1, "centre_eV": -3.6, "lower_mark_eV": -6.6, "upper_mark_eV": -0.8}, "Pt 5d": {"electrons_per_atom": 8.9, "centre_eV": -3.88, "lower_mark_eV": -6.3, "upper_mark_eV": -1.3}}, "states_at_the_fermi_level_per_eV_per_atom": 0.4, "mean_states_per_eV_per_atom_in_ranges_from_the_fermi_level": {"−1.5 to 0 eV": 0.72, "−0.3 to 0 eV": 0.35, "0 to 0.3 eV": 0.49, "0 to 1.5 eV": 0.66}, "shares_at_the_fermi_level_percent": {"Nb 4d": 43, "Pt 5d": 42, "the rest": 15}, "states_at_the_fermi_level_per_eV_per_atom_of_its_element": {"Nb 4d": 0.69, "Pt 5d": 0.23}}, "structure": {"cell": {"a": 4.897, "b": 5.568, "c": 9.343, "beta": 100.69}, "sites": [["Nb", "2e", 0.1199, 0.25, 0.3779], ["Nb", "2e", 0.287, 0.25, 0.8725], ["Pt", "2e", 0.7076, 0.25, 0.1282], ["Pt", "2e", 0.8919, 0.25, 0.6246], ["Pt", "4f", 0.2084, 0.0015, 0.1226], ["Pt", "4f", 0.381, 0.501, 0.626]], "relaxed_in": "r²SCAN", "starting_structure": "a calculated one from the Materials Project"}, "ground_state": {"method": "r²SCAN", "program": "our DFT code", "energy_above_hull_meV_per_atom": 0, "magnetic_order": "none"}, "notes_on_the_results": {"notes": ["Within 1.5 eV of the Fermi level the density of states, per eV and atom and averaged over about 0.1 eV, is highest (1.07) at −0.85 eV. Within 1.5 eV of the Fermi level it is lowest (0.34) at −0.10 eV."]}, "run_times": {"this_property": ["Our DFT code, r²SCAN single point with density of states (16 atoms, 224 k-points, 1,176-point k-mesh for the density of states): 83 s on 16 vCPUs (AMD EPYC)."]}}